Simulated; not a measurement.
{"formula": "Fr2VTeSe2", "space_group": "C2/m", "property": "relaxed structure and formation energy", "method": {"name": "r²SCAN+rVV10", "program": "dft", "known_error": "On compounds with a large volume per atom in our tests, it missed measured formation enthalpies by 0.06 eV per atom and volumes by 1.7% on average."}, "notes": ["DFT took every step of the relaxation. No distortion of lower symmetry was looked for, except any that an order of spins or orbitals brings, so the crystal may be unstable against one.", "The values with spin–orbit coupling rest on a further run, with no atom moved and the spins started along c. All the others leave it out.", "The hull is built from a list of measured and predicted phases of these elements, in the same method. Most of those were relaxed by a learned potential and then loosely by DFT, which in a few left the potential's cell as it was.", "A label such as Fr1 counts that element's sites, in the structure's order.", "Our list of phases has no other structure of this formula, so none was compared.", "Nearly all the compounds of Fr from which the hull is built are copies of like elements' compounds, so a missing competing phase is likelier than usual.", "Francium has no stable isotope, so this crystal is radioactive.", "Its gap is called direct or indirect in the zone of the magnetic cell, which is twice as large as the crystal's primitive cell and folds its bands.", "Without a U, the gap in r²SCAN+rVV10 of a compound with moments on an open d shell can be several times too narrow.", "r²SCAN+rVV10 can choose the wrong magnetic order, or give one to a crystal that really has none."], "structure": {"cell": {"a": 14.577, "b": 7.684, "c": 10.603, "beta": 125.24}, "sites": [["Fr", "4i", 0.0733, 0, 0.3542], ["Fr", "4i", 0.2751, 0, 0.1646], ["V", "4i", 0.3996, 0, 0.8441], ["Te", "4i", 0.4, 0, 0.6082], ["Se", "4g", 0, 0.2552, 0], ["Se", "4i", 0.2217, 0, 0.7797]], "relaxed_in": "r²SCAN+rVV10", "before_relaxation": {"source": "a guess, made by putting other elements into another crystal's structure, with its cell estimated from like compounds, by learned potentials and a fit to DFT's volumes", "space_group": "C2/m", "cell": {"a": 15.075, "b": 7.794, "c": 10.928, "beta": 126.77}, "sites": [["Fr", "4i", 0.0726, 0, 0.357], ["Fr", "4i", 0.2781, 0, 0.1712], ["V", "4i", 0.3984, 0, 0.846], ["Te", "4i", 0.3969, 0, 0.6125], ["Se", "4g", 0, 0.253, 0], ["Se", "4i", 0.2229, 0, 0.7844]]}}, "values": {"formation_energy_eV_per_atom": -1.123, "energy_above_hull_meV_per_atom": 23, "band_gap_eV": 0.84, "gap_is_direct": false, "least_direct_gap_eV": 0.85, "density_g_per_cm3": 5.36, "volume_Å3_per_atom": 40.41, "magnetic_order": "antiferromagnetic", "kind_of_order_is_decided_in_this_method": true, "net_moment_μB_per_formula_unit": 0.0, "formation_energy_with_spin_orbit_eV_per_atom": -1.125, "band_gap_with_spin_orbit_eV": 0.83, "dimensions_of_bonding": 3, "is_polar": false, "nearest_neighbours_Å": {"V–Se": 2.27, "V–Te": 2.51, "Fr–Se": 3.67}, "neighbours": {"Fr1": "4 Se (1 at 3.67, 1 at 3.71 and 2 at 3.80 Å) and 3 Te (2 at 3.86 and 1 at 3.89 Å)", "Fr2": "5 Se (1 at 3.69, 2 at 3.86 and 2 at 3.88 Å) and 2 Te at 3.88 and 3.94 Å", "V": "3 Se (1 at 2.27 and 2 at 2.37 Å), 1 Te at 2.51 Å and 1 V at 2.89 Å [VSe₃Te tetrahedron, angles 105 to 111°]", "Te": "1 V at 2.51 Å and 5 Fr at 3.86 to 3.94 Å", "Se1": "2 V at 2.37 Å (75° apart) and 4 Fr (2 at 3.80 and 2 at 3.86 Å)", "Se2": "1 V at 2.27 Å and 5 Fr at 3.67 to 3.88 Å"}, "lowest_mixture_of_other_formulas": [{"formula": "Fr3VSe4", "space_group": "Pnma", "share_of_atoms": 0.444, "formation_energy_eV_per_atom": -1.274, "structure_is_by_analogy": true}, {"formula": "Fr2Te2", "space_group": "Pbam", "share_of_atoms": 0.333, "formation_energy_eV_per_atom": -1.03, "structure_is_by_analogy": true}, {"formula": "VSe", "space_group": "P6_3/mmc", "share_of_atoms": 0.222, "formation_energy_eV_per_atom": -1.064, "structure_is_from": "the Materials Project"}], "energy_above_that_mixture_meV_per_atom": 23}, "notes_on_the_results": {"notes": ["Through its 1 Te and 3 Se, V shares an edge with 1 V. That count leaves out Fr.", "The formation energy is relative to bcc Fr (a calculated form, as the solid has never been made), bcc V, trigonal Te and trigonal Se.", "The relaxed crystal is itself among the listed phases, one built by analogy with a form of Cs₂VTeSe₂."]}, "run_times": {"relaxation_and_ground_state": ["r²SCAN+rVV10 single point (12 atoms, 24 k-points, spin-polarised): 2.4 min on 4 vCPUs (Intel Xeon).", "r²SCAN+rVV10 single point, 25 runs: from 22 s (12 atoms, 100 k-points, light settings) to 4.7 min (24 atoms, 64 k-points, spin-polarised, light settings) on 16 vCPUs (Intel Xeon), summing to 41 min.", "r²SCAN+rVV10 relaxation, 7 runs: from 65 s (12 atoms, 108 k-points, 2 steps) to 29 min (24 atoms, 24 k-points, spin-polarised, 9 steps) on 16 vCPUs (Intel Xeon), summing to 72 min.", "r²SCAN+rVV10 single point with band energies, 3 runs (24 atoms, spin-polarised): from 3.9 min (18 k-points, bands at 13 k-points) to 13 min (54 k-points, bands at 104 k-points) on 16 vCPUs (Intel Xeon), summing to 25 min.", "r²SCAN+rVV10+SOC single point with band energies (24 atoms, 18 k-points, bands at 13 k-points): 19 min on 16 vCPUs (Intel Xeon).", "Together these used 42 vCPU-hours."]}}